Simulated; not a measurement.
{"material": "amorphous SiO₂/largely crystalline HfO₂ with an oxide layer of 75% Zr and 25% Pm", "family": "dipole layers between amorphous silica and largely crystalline hafnia", "design": {"dopant": "Zr", "codopant": "Pm", "share": 25}, "added_cations_1e14_per_cm2": {"Pm": 1.81, "Zr": 5.44}, "method": "Learned potentials made this structure. NEP89 quenched the two films, and PET-MAD relaxed them, and then, with every mass set to 25 u, melted the middle of the stack at 5000 K, held it at 3200 K for 4.5 ps, cooled it to 1400 K in 9 ps and then to 100 K, and relaxed it. r²SCAN in our DFT code at 500 eV (PAW, Γ point, dipole correction) then relaxed it for up to 12 steps, towards 0.12 eV/Å. Atoms tagged 0 stayed where the potentials put them, and those tagged 2 moved as one body. The undoped stacks' and crystalline oxides' values were calculated beforehand in our DFT code, with the same PAW files. A threshold shift is the vacuum step of a blank, which is the same stack with a layer of HfO₂, less this stack's. The learned potential is poor for open 4f shells, so it melted La in place of Pm, and only the DFT relaxation tells the two apart. There Pm is trivalent, with its 4f electrons held in the core, so their levels are left out of the gap.", "check_against_measurements": "This method missed its check: for six elements, differences between mean shifts were 0.32 V off, where 0.25 was allowed and predicting no change gives 0.44. That supports a large change's direction, and not its size. The other quantities are unchecked. No measured shift was compared for Pm. No measured shift was compared for Zr.", "limits": "There is no silicon channel, gate metal or fixed charge, and the layer was put at the interface by hand. The potentials have no explicit long-range electrostatics. PET-MAD's energies favour large dipoles more than r²SCAN's do, so it probably exaggerates differences between layers. The slab's free faces can set its gap. The melt's height is fixed by an assumed volume for each oxide, which the added thickness mostly repeats.", "note": "This is one small glass. Its step scatters from glass to glass by 0.6 to 1.2 V, depending on the layer, so only the mean of many is a prediction. A state's shares are as our DFT code divides it among the atoms, and another division would give other shares.", "caution": "Some of these results are doubtful; see the notes after them.", "zero_of_the_shifts": "The blank only adds HfO₂ to HfO₂, which should shift nothing, yet its vacuum step lies 0.26 ± 0.05 V from that of the stack with no layer, for an unknown cause. So the zero of these shifts is unsure by about that much, and those from the blank were mostly more negative than the measured ones. This layer's mean shift is negative from the blank and positive from the stack with no layer, so the calculation doesn't show which way it moves a threshold.", "threshold_shift_of_all_cells_V": {"mean": -0.224, "standard_error": 0.069, "cells": 126, "mean_from_the_stack_with_no_layer": 0.037}, "r2SCAN": {"vacuum_step_hafnia_less_silica_eV": -1.517, "slab_gap_eV": 4.379, "highest_filled_state_shares": {"O": 0.95, "Si": 0.03, "Hf": 0.01, "Zr": 0.0, "Pm": 0.01}, "lowest_empty_state_shares": {"O": 0.42, "Si": 0.0, "Hf": 0.29, "Zr": 0.28, "Pm": 0.01}, "threshold_shift_V": 0.148, "largest_force_left_eV_per_angstrom": 0.461, "dopants": {"Pm": {"effective_coordination_number": 5.22, "oxygen_bond_angstrom": 2.402, "share_of_its_oxygens_on_Si": 0.38, "share_of_its_oxygens_on_Hf": 0.38}, "Zr": {"effective_coordination_number": 5.03, "oxygen_bond_angstrom": 2.067, "share_of_its_oxygens_on_Si": 0.33, "share_of_its_oxygens_on_Hf": 0.5}}, "Si_O_Si_bridges": 43, "oxygens_on_one_Si": 10, "O_O_bonds": 0}, "structure_from_the_learned_potentials": {"cell_angstrom": [10.5, 10.5, 29.0], "elements": "O O Si O O O O Si Si O O Si O O O Si O O Si Si Si O O Si O O O Si O O Si Si O O O O O Si Si O O O Si Si O O Si O O Si O O O O O O O O O Si O Si Si O O O O Si Si O O Si Hf O O O Hf Hf O O O Hf O Hf O Hf Hf O O Hf Hf O O O O Hf O O O O Hf Hf O Hf Hf O O O O O O O O O Hf Hf Hf Hf O O O O O Hf O O Hf O O O O Hf O O O Hf Hf O O O Hf O O O Zr O Zr O Zr Pm O O Zr O O O Zr O O O Zr Pm O O O O O", "tags": "10001011101011000110110111110011001110110101000100010101111001010000100011221212111121222222212221121212211211221112122212211111111212221122122111111111111111111111111", "positions_angstrom": [[9.778, 3.209, 9.593], [0.514, 7.755, 7.903], [7.578, 5.099, 5.941], [5.448, 2.96, 7.296], [1.138, 0.455, 13.364], [6.96, 9.418, 5.724], [0.517, 7.519, 11.85], [9.09, 4.488, 10.317], [2.481, 0.658, 9.182], [1.35, 4.02, 5.357], [2.335, 5.592, 11.994], [0.034, 3.964, 6.341], [1.272, 1.689, 9.003], [5.708, 9.289, 20.455], [3.249, 5.728, 5.587], [6.077, 6.374, 8.195], [7.47, 6.648, 5.368], [9.73, 5.795, 9.542], [10.269, 1.7, 9.606], [3.808, 7.034, 6.351], [6.183, 3.102, 10.533], [7.47, 4.092, 10.262], [5.039, 7.69, 5.523], [5.951, 3.495, 13.664], [1.289, 5.562, 16.704], [7.128, 9.309, 10.111], [6.521, 1.526, 10.26], [6.927, 7.821, 10.78], [6.71, 7.757, 7.628], [0.316, 5.029, 7.533], [6.226, 0.055, 9.634], [2.699, 1.007, 13.39], [4.504, 6.445, 7.725], [2.979, 3.756, 7.428], [4.601, 4.388, 13.977], [2.416, 0.207, 10.726], [5.79, 3.062, 12.104], [4.164, 3.02, 8.252], [9.509, 7.98, 12.302], [10.26, 1.008, 11.035], [4.05, 3.232, 5.104], [1.767, 6.416, 9.628], [5.555, 2.891, 5.689], [10.196, 0.581, 12.568], [9.461, 0.794, 8.535], [3.743, 1.508, 8.661], [9.966, 0.881, 7.006], [4.776, 9.978, 10.221], [0.534, 10.145, 6.693], [2.902, 4.169, 5.837], [2.411, 9.718, 8.432], [6.311, 6.638, 9.784], [6.595, 4.036, 5.177], [7.213, 4.536, 13.707], [0.008, 2.388, 6.729], [3.101, 3.849, 18.335], [6.019, 7.764, 12.118], [3.03, 8.136, 11.293], [3.704, 10.328, 12.775], [0.559, 6.25, 8.544], [9.084, 4.483, 5.776], [3.562, 9.686, 11.273], [1.488, 8.949, 7.347], [4.874, 3.612, 9.634], [8.576, 0.774, 6.196], [6.12, 1.372, 5.514], [6.996, 5.216, 7.477], [7.029, 0.372, 6.45], [1.895, 6.932, 11.19], [2.605, 8.134, 6.461], [6.599, 0.377, 8.075], [6.583, 7.89, 6.004], [7.075, 2.29, 16.629], [3.048, 9.106, 20.224], [6.626, 5.602, 23.887], [1.707, 0.354, 22.081], [4.549, 3.77, 19.772], [2.818, 9.101, 22.363], [3.125, 5.583, 20.294], [9.484, 3.852, 21.883], [6.15, 3.959, 17.14], [7.085, 5.562, 17.892], [8.914, 2.614, 15.72], [1.807, 2.267, 18.663], [4.184, 2.104, 23.852], [1.992, 5.668, 18.69], [0.231, 0.35, 23.469], [4.237, 0.354, 21.887], [9.432, 2.103, 23.843], [2.821, 2.103, 22.372], [8.068, 5.601, 22.36], [9.431, 5.606, 23.839], [6.627, 9.097, 23.888], [5.5, 2.055, 19.408], [1.375, 2.102, 23.896], [5.482, 0.348, 23.472], [4.234, 3.851, 21.888], [0.723, 3.984, 14.446], [0.809, 7.367, 19.226], [6.953, 3.849, 22.081], [4.89, 7.71, 19.739], [5.481, 7.348, 23.466], [2.981, 0.618, 18.203], [5.482, 3.85, 23.473], [8.07, 2.1, 22.365], [2.745, 2.518, 12.824], [6.565, 7.553, 18.563], [1.704, 3.852, 22.082], [0.827, 2.236, 16.896], [8.561, 9.11, 20.101], [9.481, 7.35, 21.876], [6.954, 0.35, 22.078], [0.524, 4.238, 18.769], [8.479, 0.948, 17.789], [9.347, 3.654, 19.802], [0.229, 3.851, 23.471], [2.023, 9.068, 18.509], [2.818, 5.603, 22.366], [1.373, 5.604, 23.89], [9.485, 0.355, 21.881], [9.193, 5.184, 15.41], [4.232, 7.349, 21.882], [6.626, 2.098, 23.892], [9.256, 0.466, 19.564], [3.078, 2.085, 20.308], [8.466, 5.567, 20.163], [4.548, 0.343, 19.787], [8.172, 2.11, 20.263], [5.645, 5.434, 19.417], [2.292, 9.273, 16.496], [3.065, 6.404, 14.467], [0.229, 7.351, 23.463], [5.928, 0.519, 16.784], [1.7, 7.352, 22.071], [4.184, 9.099, 23.838], [8.068, 9.1, 22.358], [9.342, 7.346, 19.618], [8.952, 6.717, 17.767], [6.952, 7.351, 22.07], [1.376, 9.098, 23.888], [10.321, 4.018, 16.608], [9.433, 9.102, 23.833], [4.182, 5.604, 23.843], [0.175, 1.97, 19.798], [8.983, 7.208, 15.608], [8.581, 3.971, 17.95], [9.183, 3.768, 13.735], [6.261, 2.346, 14.76], [2.095, 7.255, 15.897], [5.499, 6.728, 13.997], [3.145, 1.073, 14.956], [9.502, 4.451, 11.897], [6.44, 8.808, 16.932], [0.302, 8.015, 15.556], [8.881, 7.303, 13.633], [9.37, 1.707, 13.376], [2.532, 4.402, 13.53], [6.818, 6.788, 16.116], [4.934, 8.76, 15.563], [8.488, 7.536, 11.14], [4.0, 10.459, 16.31], [10.045, 0.339, 16.059], [0.284, 10.06, 18.461], [8.248, 9.146, 16.119], [9.556, 9.59, 12.653], [3.051, 7.209, 17.897], [4.628, 9.273, 18.226]]}, "structure_after_r2SCAN": {"cell_angstrom": [10.5, 10.5, 29.0], "elements": "O O Si O O O O Si Si O O Si O O O Si O O Si Si Si O O Si O O O Si O O Si Si O O O O O Si Si O O O Si Si O O Si O O Si O O O O O O O O O Si O Si Si O O O O Si Si O O Si Hf O O O Hf Hf O O O Hf O Hf O Hf Hf O O Hf Hf O O O O Hf O O O O Hf Hf O Hf Hf O O O O O O O O O Hf Hf Hf Hf O O O O O Hf O O Hf O O O O Hf O O O Hf Hf O O O Hf O O O Zr O Zr O Zr Pm O O Zr O O O Zr O O O Zr Pm O O O O O", "tags": "10001011101011000110110111110011001110110101000100010101111001010000100011221212111121222222212221121212211211221112122212211111111212221122122111111111111111111111111", "positions_angstrom": [[9.726, 3.256, 9.404], [0.514, 7.755, 7.903], [7.578, 5.099, 5.941], [5.448, 2.96, 7.296], [1.4, 0.624, 13.256], [6.96, 9.418, 5.724], [0.606, 7.447, 11.74], [9.086, 4.494, 10.233], [2.478, 0.666, 9.161], [1.35, 4.02, 5.357], [2.496, 5.624, 11.937], [0.034, 3.964, 6.341], [1.282, 1.702, 8.955], [6.721, 9.848, 19.968], [3.249, 5.728, 5.587], [6.077, 6.374, 8.195], [7.47, 6.648, 5.368], [9.727, 5.819, 9.507], [10.276, 1.776, 9.534], [3.808, 7.034, 6.351], [6.209, 3.091, 10.588], [7.468, 4.101, 10.263], [5.039, 7.69, 5.523], [6.16, 3.457, 13.802], [2.016, 5.834, 16.103], [7.173, 9.349, 10.09], [6.523, 1.518, 10.293], [7.032, 7.844, 10.709], [6.71, 7.757, 7.628], [0.316, 5.029, 7.533], [6.249, 0.067, 9.62], [2.97, 1.163, 13.156], [4.504, 6.445, 7.725], [2.979, 3.756, 7.428], [4.854, 4.395, 14.092], [2.436, 0.209, 10.708], [5.983, 3.034, 12.218], [4.164, 3.02, 8.252], [9.638, 8.056, 12.108], [10.318, 1.3, 11.042], [4.05, 3.232, 5.104], [1.822, 6.364, 9.565], [5.555, 2.891, 5.689], [10.422, 0.654, 12.486], [9.461, 0.794, 8.535], [3.743, 1.508, 8.661], [9.966, 0.881, 7.006], [4.789, 9.958, 10.092], [0.534, 10.145, 6.693], [2.902, 4.169, 5.837], [2.411, 9.718, 8.432], [6.359, 6.643, 9.77], [6.595, 4.036, 5.177], [7.451, 4.481, 13.813], [0.008, 2.388, 6.729], [3.904, 4.214, 17.793], [6.222, 7.767, 12.08], [3.083, 8.152, 11.178], [3.888, 10.375, 12.642], [0.559, 6.25, 8.544], [9.084, 4.483, 5.776], [3.623, 9.68, 11.179], [1.488, 8.949, 7.347], [4.89, 3.576, 9.674], [8.576, 0.774, 6.196], [6.12, 1.372, 5.514], [6.996, 5.216, 7.477], [7.029, 0.372, 6.45], [2.003, 6.915, 11.103], [2.605, 8.134, 6.461], [6.599, 0.377, 8.075], [6.583, 7.89, 6.004], [7.651, 2.59, 16.884], [3.966, 9.591, 19.806], [7.609, 6.062, 23.445], [2.69, 0.814, 21.639], [5.446, 4.249, 19.145], [3.801, 9.56, 21.921], [3.964, 5.972, 19.772], [10.467, 4.312, 21.441], [6.717, 4.415, 17.241], [7.954, 5.991, 17.717], [9.285, 2.917, 15.602], [2.711, 2.575, 18.169], [5.167, 2.564, 23.41], [2.826, 6.035, 18.153], [1.215, 0.81, 23.027], [5.22, 0.814, 21.445], [10.416, 2.563, 23.401], [3.804, 2.563, 21.93], [9.051, 6.061, 21.918], [10.414, 6.066, 23.397], [7.611, 9.556, 23.446], [6.537, 2.502, 18.89], [2.358, 2.562, 23.454], [6.466, 0.808, 23.03], [5.218, 4.31, 21.446], [1.101, 3.955, 14.223], [1.689, 7.758, 18.788], [7.937, 4.309, 21.639], [5.973, 8.137, 19.479], [6.464, 7.808, 23.024], [3.944, 0.957, 17.686], [6.465, 4.309, 23.031], [9.053, 2.56, 21.923], [2.995, 2.625, 12.453], [7.762, 8.02, 18.395], [2.688, 4.311, 21.64], [1.446, 2.607, 16.574], [9.572, 9.564, 19.748], [10.465, 7.81, 21.434], [7.937, 0.81, 21.636], [1.327, 4.674, 18.283], [9.222, 1.272, 17.586], [10.288, 4.079, 19.426], [1.212, 4.311, 23.029], [3.01, 9.37, 18.035], [3.801, 6.063, 21.924], [2.357, 6.064, 23.448], [10.469, 0.815, 21.439], [9.746, 5.461, 15.038], [5.215, 7.809, 21.44], [7.61, 2.558, 23.45], [10.309, 0.866, 19.219], [4.096, 2.526, 19.785], [9.374, 6.01, 19.749], [5.514, 0.753, 19.235], [9.166, 2.523, 19.866], [6.525, 6.022, 19.228], [3.198, 9.618, 15.979], [3.885, 6.782, 14.014], [1.212, 7.811, 23.021], [6.618, 0.738, 17.004], [2.684, 7.812, 21.629], [5.167, 9.559, 23.396], [9.051, 9.56, 21.916], [10.226, 7.786, 19.175], [9.913, 6.954, 17.338], [7.935, 7.81, 21.628], [2.359, 9.558, 23.446], [11.016, 4.421, 16.258], [10.416, 9.562, 23.391], [5.166, 6.064, 23.401], [1.18, 2.438, 19.445], [9.723, 7.546, 15.299], [9.269, 4.297, 17.678], [9.467, 3.859, 13.677], [6.413, 2.362, 15.012], [2.806, 7.632, 15.309], [6.209, 6.747, 13.978], [3.575, 1.44, 14.626], [9.573, 4.414, 11.784], [7.273, 9.193, 16.694], [0.986, 8.236, 14.801], [8.937, 7.484, 13.458], [9.625, 1.65, 13.488], [2.916, 4.399, 13.375], [7.511, 7.109, 16.009], [5.947, 9.286, 15.153], [8.626, 7.61, 10.947], [4.852, 10.864, 15.745], [10.55, 0.894, 15.708], [1.29, 10.507, 18.066], [9.095, 9.477, 15.882], [9.852, 9.656, 12.396], [3.715, 7.496, 17.205], [5.375, 9.26, 17.857]]}, "notes_on_the_results": {"known_limit": "Where our DFT code holds a lanthanide's 4f shell in the core, it uses pslibrary's PAW files with an added f projector. That projector was set by agreement with VASP, so a repeat in VASP isn't wholly independent. "}, "run_times": ["melt and quench of 2 cells with the learned potential PET-MAD, 64 runs (167 atoms): 2,367 to 5,759 s each on 4 vCPUs (AMD EPYC, Intel Xeon).", "r²SCAN relaxation in our DFT code, 127 runs (167 atoms): 127 to 958 s each on 16 vCPUs (AMD EPYC, Intel Xeon).", "HSE06 single point in our DFT code, 4 runs (167 atoms): 510 to 1,216 s each on 16 vCPUs (AMD EPYC, Intel Xeon)."]}